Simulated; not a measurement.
{"formula": "Zr3Ni8Cu", "space_group": "R3m", "property": "electric field gradients and quadrupole couplings", "method": {"name": "r²SCAN", "program": "our DFT code", "known_error": "In our tests on 74 crystals, 83 quadrupole couplings of various elements lay typically 10% from the measured ones, and within 25% four times in five, though small ones can be far off."}, "notes": ["The gradients are for atoms at rest. Vzz is the tensor's principal value of largest size. A coupling is the size of eQVzz/h, for the isotope's tabulated quadrupole moment Q (Stone, IAEA, INDC(NDS)-0833, 2021). A site's number counts its element's sites in the structure's order.", "The gradient at Ni1, Ni2, Ni3 and Ni4 is less sure than the known error says. In our repeats of gradients over 0.3 × 10²¹ V/m² that passed our other checks, our DFT code's and VASP's sizes differed by over a quarter at 17 of 48 sites of Ni and 12 of 44 of Ir, against 4% of all others."], "values": {"sites": {"Zr1": {"Vzz_1e21_V_per_m2": 0.75, "asymmetry": 0.0, "isotope": "91Zr", "quadrupole_coupling_size_MHz": 3.2, "highest_NQR_line_MHz": 0.961}, "Zr2": {"Vzz_1e21_V_per_m2": -0.2, "asymmetry": 0.0, "isotope": "91Zr", "quadrupole_coupling_size_MHz": 0.84, "highest_NQR_line_MHz": 0.252}, "Zr3": {"Vzz_1e21_V_per_m2": 2.04, "asymmetry": 0.0, "isotope": "91Zr", "quadrupole_coupling_size_MHz": 8.66, "highest_NQR_line_MHz": 2.6}, "Ni1": {"Vzz_1e21_V_per_m2": -2.47, "asymmetry": 0.0, "isotope": "61Ni", "quadrupole_coupling_size_MHz": 9.68, "highest_NQR_line_MHz": 4.84}, "Ni2": {"Vzz_1e21_V_per_m2": -3.48, "asymmetry": 0.0, "isotope": "61Ni", "quadrupole_coupling_size_MHz": 13.6, "highest_NQR_line_MHz": 6.81}, "Ni3": {"Vzz_1e21_V_per_m2": -3.46, "asymmetry": 0.32, "isotope": "61Ni", "quadrupole_coupling_size_MHz": 13.5, "highest_NQR_line_MHz": 6.88}, "Ni4": {"Vzz_1e21_V_per_m2": -4.35, "asymmetry": 0.02, "isotope": "61Ni", "quadrupole_coupling_size_MHz": 17.0, "highest_NQR_line_MHz": 8.51}, "Cu": {"Vzz_1e21_V_per_m2": -0.29, "asymmetry": 0.0, "Vzz_axis": "along c (towards a neighbouring Zr)", "isotope": "63Cu", "quadrupole_coupling_size_MHz": 1.52, "highest_NQR_line_MHz": 0.758}}}, "structure": {"cell": {"a": 4.792, "c": 23.673}, "sites": [["Zr", "3a", 0, 0, 0], ["Zr", "3a", 0, 0, 0.1284], ["Zr", "3a", 0, 0, 0.5195], ["Ni", "3a", 0, 0, 0.3198], ["Ni", "3a", 0, 0, 0.82], ["Ni", "9b", 0.1666, 0.8334, 0.4035], ["Ni", "9b", 0.1687, 0.8313, 0.9037], ["Cu", "3a", 0, 0, 0.6386]], "relaxed_in": "r²SCAN", "starting_structure": "a calculated one from the Alexandria database"}, "ground_state": {"method": "r²SCAN", "program": "our DFT code", "energy_above_hull_meV_per_atom": 26, "magnetic_order": "none"}, "notes_on_the_results": {"notes": ["By Löwdin's projections, Cu's d orbitals hold 9.72 electrons, and dxy + dx²−y² − (dxz + dyz)/2 − dz² is 0.00, with z along the axis of Vzz. These counts move charge from anions to cations, so they compare only between sites with like neighbours, and to about 0.03 electron. A positive imbalance makes Vzz more positive, but uneven p orbitals, which aren't counted, often outweigh it.", "At Zr1, Zr2, Zr3, Ni1, Ni2, Ni3 and Ni4, a coarser mesh of k-points may change the gradient by up to a quarter, or by 0.04 × 10²¹ V/m² where it is small."]}, "run_times": {"this_property": ["Our DFT code, r²SCAN single point with electric field gradients (12 atoms, 1,323 k-points): 34 s on 16 vCPUs (AMD EPYC).", "Our DFT code, r²SCAN single point with electric field gradients (12 atoms, 784 k-points): 89 s on 4 vCPUs (AMD EPYC).", "Our DFT code, r²SCAN single point (12 atoms, 784 k-points): 1.7 min on 4 vCPUs (AMD EPYC).", "Together these used 22 vCPU-minutes."]}}